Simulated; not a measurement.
{"material": "amorphous Zr₅₀Ti₃₁Al₁₉", "nominal_atomic_percent": {"Al": 19.0, "Ti": 31.0, "Zr": 50.0}, "how_its_cells_were_made": "The learned potential PET-MAD-S 1.6 cooled 6 melts of about 100 atoms (starting temperature 2000 to 2500 K) at 22 to 27 K/ps, with its pressure corrected to DFT's, to 45% of their starting temperature, and then to 300 K in a few ps. VASP, in r²SCAN at one k-point, without spin, then relaxed each glass's atoms and volume at 0 K. So fast a quench leaves more disorder than a real glass has, and the composition may really crystallise or unmix.", "cell": "Number 3 of 6. One cell's values scatter about the glass's.", "atoms_in_the_cell": {"Al": 18, "Ti": 30, "Zr": 48}, "structure": {"method": "A learned potential's quench, relaxed in r²SCAN by VASP.", "cubic_cell_side_angstrom": 12.442, "positions_angstrom": {"Al": [[9.64, 0.76, 7.24], [9.6, 4.93, 1.06], [4.23, 2.77, 4.31], [8.91, 10.68, 6.0], [4.04, 12.09, 8.62], [5.57, 9.09, 5.58], [3.89, 11.13, 6.03], [3.54, 10.56, 10.86], [6.74, 1.27, 11.89], [12.24, 3.19, 4.56], [12.44, 1.39, 2.05], [11.89, 12.16, 12.19], [7.39, 2.2, 7.03], [0.15, 7.76, 1.39], [0.92, 5.66, 4.66], [4.32, 6.44, 12.33], [9.87, 7.47, 2.08], [0.21, 7.34, 9.43]], "Ti": [[5.96, 6.33, 5.01], [7.01, 10.7, 3.79], [10.86, 0.84, 9.85], [6.55, 11.76, 7.11], [2.33, 6.0, 7.47], [11.6, 5.0, 6.94], [0.41, 7.46, 6.72], [1.22, 10.57, 5.26], [4.75, 1.39, 6.56], [4.9, 4.07, 6.74], [9.78, 3.15, 5.74], [4.99, 9.46, 8.42], [6.0, 7.14, 9.97], [5.44, 0.25, 4.04], [5.72, 2.0, 9.17], [1.37, 6.29, 11.95], [8.89, 11.78, 11.72], [3.53, 5.37, 4.82], [5.57, 3.82, 11.79], [5.55, 8.86, 11.99], [7.73, 5.81, 3.01], [10.09, 12.33, 2.04], [10.0, 10.26, 3.54], [1.69, 0.18, 6.96], [3.05, 4.03, 12.35], [7.49, 0.22, 1.92], [0.87, 9.42, 11.52], [11.09, 4.39, 11.18], [8.17, 1.11, 9.61], [4.9, 6.84, 7.53]], "Zr": [[11.49, 0.34, 4.72], [9.98, 2.08, 12.41], [12.1, 8.32, 4.14], [8.36, 0.67, 4.62], [11.39, 9.86, 9.89], [3.09, 7.71, 9.99], [12.31, 4.8, 1.51], [2.83, 8.15, 5.36], [7.9, 9.59, 1.33], [0.83, 4.56, 9.44], [5.07, 4.82, 2.29], [1.9, 9.71, 8.1], [2.76, 2.21, 8.79], [9.79, 3.38, 8.71], [1.27, 12.19, 9.88], [12.21, 2.12, 7.54], [2.54, 6.56, 2.41], [10.82, 7.09, 11.75], [5.33, 11.33, 1.03], [7.45, 3.12, 1.56], [10.71, 9.75, 0.59], [3.85, 1.2, 11.22], [6.98, 3.45, 4.52], [5.44, 7.99, 2.58], [7.32, 6.59, 0.28], [2.3, 12.21, 0.74], [2.75, 8.91, 0.71], [2.3, 0.59, 4.06], [4.59, 1.88, 1.56], [2.05, 3.46, 2.68], [9.93, 2.71, 3.01], [3.49, 10.32, 3.27], [8.97, 10.94, 8.84], [8.33, 8.72, 10.75], [0.4, 10.77, 2.46], [7.5, 8.42, 7.6], [6.37, 11.25, 10.3], [8.32, 8.18, 4.43], [8.17, 4.16, 11.02], [3.98, 4.83, 9.61], [10.52, 5.6, 4.14], [11.74, 11.19, 7.37], [9.76, 6.37, 9.14], [0.76, 2.34, 11.75], [10.38, 8.42, 6.88], [2.12, 3.32, 6.21], [6.95, 4.74, 8.43], [8.5, 5.83, 6.25]]}}, "density": {"method": "The volume that VASP's r²SCAN gave after the learned potential's quench.", "known_error": "Against 31 measured amorphous metals it was 3% high on average, and its root-mean-square error in a change was 9%.", "g_per_cm3": 5.43}, "resistivity": {"method": "Calculated by the Kubo–Greenwood formula, in r²SCAN without spin, by our plane-wave PAW DFT code, at 500 eV on a shifted 3×3×3 mesh. The formula's delta function is broadened to a half-width of 0.1 eV at 1/e of its height. The conductivity is averaged over the axes. The structure is VASP's relaxed one, with no thermal motion, so the temperature enters only by the Fermi function. Spin–orbit coupling, localisation beyond the cell, and a real sample's impurities, voids and surfaces are left out.", "known_error": "It narrowly missed our bar on 93 measured amorphous metals with under 40% of Mn, Fe and Co. It was about 10% low on average, and the root-mean-square error of the logarithm was 26% (32% among films), against 53% for one constant. By a split made afterwards, the 71 that are based on transition metals give 21% against 28%, with 83% of clearly different pairs in the right order, where our bar is 85%. All ten that measure over 300 µΩ cm came out at 0.4 to 0.7 of that. Only one of the 93 held nitrogen, and none was a boride or phosphide of an early transition metal.", "cautions": ["Some of these results are doubtful; see the notes after them."], "at_300_k_microohm_cm": 170.0, "at_other_broadenings_microohm_cm": {"0.05 eV": 168.0, "0.2 eV": 164.0, "0.4 eV": 156.0}, "notes_on_the_results": {"cautions": ["In this cell, the program found no broadening at which the conductivity is level at 300 K.", "Among the checked alloys that were calculated at 100 to 200 µΩ cm, one constant did as well as this method (22%), so a small difference from another such alloy may not be real."]}}, "density_of_states": {"method": "Our sums over the same levels, in r²SCAN without spin, by our plane-wave PAW DFT code, each broadened by exp(−x²/s²) with s = 0.15 eV, and counting both spins.", "known_error": "It wasn't checked against measurements. A measured Sommerfeld coefficient is larger than the bare one, by the electrons' coupling to vibrations and spins.", "at_the_fermi_level_per_ev_and_atom": 1.1}, "run_times": ["r²SCAN ground state and Kubo–Greenwood sums in our DFT code (96 atoms): 239 s on 16 vCPUs (AMD EPYC)."]}